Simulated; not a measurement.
{"formula": "AgFeSe2", "space_group": "I-42d", "property": "the gap and the moments in a hybrid functional", "method": {"name": "a hybrid functional, starting from the crystal as relaxed in r²SCAN", "program": "dft", "settings": {"hybrid": "r2SCAN0"}, "run_in": "r²SCAN0", "as_run": ["The DFT code calculated the crystal as relaxed in r²SCAN, with no atom moved and in its magnetic order, in r²SCAN0, which has 25% exact exchange at every range, with the rest of exchange and correlation from r²SCAN."], "in_general": "Bands and any moments are made self-consistent in the hybrid from the ground state's magnetic order, with atoms held and without spin–orbit coupling. The less a crystal screens, the more exact exchange it needs. In our tests against 125 nonmagnetic solids' measured gaps, HSE06 was mostly nearer where PBE0 gave under 5 eV, which averaged 0.5 too wide. PBE0 was nearer above. Beyond 6.5 eV both fell short. The DFT code gives the levels and the moments, and our own scripts find the band edges among them."}, "notes": ["The DFT code calculated the crystal as relaxed in r²SCAN, with no atom moved and in its magnetic order, in r²SCAN0, which has 25% exact exchange at every range, with the rest of exchange and correlation from r²SCAN."], "values": {"band_gap_by_r²SCAN0_in_eV": 2.73}, "structure": {"cell": {"a": 5.924, "c": 10.952}, "sites": [["Ag", "4a", 0, 0, 0], ["Fe", "4b", 0, 0, 0.5], ["Se", "8d", 0.2891, 0.25, 0.125]], "relaxed_in": "r²SCAN", "starting_structure": "a calculated one from the Alexandria database"}, "notes_on_the_results": {"notes": ["Band gap (r²SCAN0): 2.73 eV, indirect, from the zone-boundary point k = (0.5, 0.5, 0) to the zone-boundary point k = (0.5, 0, 0.5). The least direct gap is 2.85 eV, at the zone-boundary point k = (0.5, 0.5, 0). r²SCAN's own gap is 0.68 eV, from the zone-boundary point k = (0.5, 0.5, 0) to the zone-boundary point k = (0, 0, 1), and its least direct gap is 0.96 eV. Here k is in the reciprocal axes of the conventional cell.", "Moments in r²SCAN0: Fe 3.83 (3.45 before) μB, with a net moment of 0.00 μB per formula unit."]}, "run_times": {"this_calculation": ["r²SCAN0 single point (8 atoms, 32 k-points, spin-polarised): 47 s on 16 vCPUs (Intel Xeon).", "r²SCAN0 single point with band energies (8 atoms, 32 k-points, bands at 5 k-points, spin-polarised): 72 s on 16 vCPUs (Intel Xeon).", "Together these used 32 vCPU-minutes."]}}